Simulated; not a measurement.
{"formula": "LaPtTl", "space_group": "P-62m", "property": "relaxed structure and formation energy", "method": {"name": "r²SCAN", "program": "dft", "known_error": "On alloys and other crystals with few anions or none in our tests, it missed measured formation enthalpies by 0.05 eV per atom and volumes by 1.5% on average. Its competing phases and elements may have used any of our builds. Put on one zero, their energies agreed within 0.13 meV per atom in nine of ten, but about one magnetic run in fifty ended in another state."}, "notes": ["A learned potential took the relaxation's first steps, and DFT finished it. No distortion of lower symmetry was looked for, except any that an order of spins or orbitals brings, so the crystal may be unstable against one.", "The values with spin–orbit coupling rest on a further run, with no atom moved. All the others leave it out.", "The hull is built from a list of measured and predicted phases of these elements, in the same method. Most of those were relaxed by a learned potential and then loosely by DFT, which in a few left the potential's cell as it was.", "In our tests the cohesive energies of 22 transition metals missed by 0.4 eV per atom on average, and a compound carries its elements' errors in proportion.", "Without spin–orbit coupling, which lowers free atoms of Tl, Pb, Bi and Po, the cohesive energy is too high.", "The states at the Fermi level are averaged over about 0.1 eV.", "A label such as Pt1 counts that element's sites, in the structure's order.", "The formation energy is relative to double hcp La, fcc Pt and hcp Tl."], "caution": "Some of these results are doubtful; see the notes after them.", "structure": {"cell": {"a": 7.938, "c": 4.049}, "sites": [["La", "3f", 0.4084, 0, 0], ["Pt", "1a", 0, 0, 0], ["Pt", "2d", "1/3", "2/3", 0.5], ["Tl", "3g", 0.7444, 0, 0.5]], "relaxed_in": "r²SCAN", "before_relaxation": {"source": "a calculated one from the Alexandria database", "space_group": "P-62m", "cell": {"a": 7.997, "c": 4.039}, "sites": [["La", "3f", 0.4089, 0, 0], ["Pt", "1a", 0, 0, 0], ["Pt", "2d", "1/3", "2/3", 0.5], ["Tl", "3g", 0.7425, 0, 0.5]]}}, "values": {"formation_energy_eV_per_atom": -0.93, "energy_above_hull_meV_per_atom": 0, "cohesive_energy_eV_per_atom": 4.83, "band_gap_eV": 0.0, "states_at_fermi_level_per_eV_per_atom": 0.68, "unenhanced_sommerfeld_coefficient_mJ_per_K2_per_mol_of_atoms": 1.6, "density_g_per_cm3": 12.14, "volume_Å3_per_atom": 24.55, "magnetic_order": "none", "formation_energy_with_spin_orbit_eV_per_atom": -0.93, "band_gap_with_spin_orbit_eV": 0.0, "states_at_fermi_level_with_spin_orbit_per_eV_per_atom": 0.62, "dimensions_of_bonding": 3, "is_polar": false, "nearest_neighbours_Å": {"Pt–Tl": 2.87, "La–Pt": 3.14}, "neighbours": {"La": "5 Pt (4 at 3.14 and 1 at 3.24 Å) and 6 Tl (2 at 3.35 and 4 at 3.49 Å)", "Pt1": "6 Tl at 2.87 Å and 3 La at 3.24 Å", "Pt2": "3 Tl at 3.00 Å and 6 La at 3.14 Å", "Tl": "4 Pt (2 at 2.87 and 2 at 3.00 Å), 6 La (2 at 3.35 and 4 at 3.49 Å) and 2 Tl at 3.51 Å"}, "lowest_mixture_of_other_formulas": [{"formula": "La2Pt2Tl", "space_group": "P4/mbm", "share_of_atoms": 0.833, "formation_energy_eV_per_atom": -1.094, "structure_is_from": "OQMD"}, {"formula": "Tl", "share_of_atoms": 0.167}], "energy_above_that_mixture_meV_per_atom": -18}, "notes_on_the_results": {"notes": ["Learned potentials relaxed some other structures of this formula and put them higher, and DFT didn't calculate them, so one may still be lower. The nearest is in space group Pnma, and is estimated to lie about 50 meV per atom higher.", "The relaxed crystal is itself among the listed phases, one built by analogy with a form of LaPdTl.", "No lower state came from starting with parallel or opposed spins."]}, "run_times": {"relaxation_and_ground_state": ["The learned potential PET-MAD, first guess at the structure, which DFT may not use (9 atoms): 14 s on 4 vCPUs (AMD EPYC).", "r²SCAN single point, 10 runs (9 atoms): from 14 s (225 k-points, light settings) to 47 s (225 k-points, spin-polarised, light settings) on 4 vCPUs (Intel Xeon), summing to 5.0 min.", "r²SCAN single point, 4 runs (18 atoms, spin-polarised, light settings): from 18 s to 44 s (both of those: 5×5×5 k-mesh) on 16 vCPUs, summing to 2.0 min.", "r²SCAN relaxation (9 atoms, 225 k-points, 4 steps): 37 s on 4 vCPUs (Intel Xeon).", "r²SCAN single point with band energies (9 atoms, 250 k-points, bands at 120 k-points): 19 s on 16 vCPUs (Intel Xeon).", "r²SCAN single point with density of states (9 atoms, 112 k-points, 896-point k-mesh for the density of states): 32 s on 4 vCPUs (Intel Xeon).", "r²SCAN+SOC single point with density of states (9 atoms, 112 k-points, 896-point k-mesh for the density of states): 37 s on 16 vCPUs (Intel Xeon).", "Together these used 73 vCPU-minutes."]}}